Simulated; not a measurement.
{"formula": "Pb3Ga3SbSi2O14", "space_group": "P321", "property": "Mössbauer parameters", "of": {"nucleus": "121Sb"}, "method": {"name": "r²SCAN", "program": "dft", "known_error": "In our tests its isomer shifts missed 16 measured ones by 0.5 mm/s on average, and its quadrupole couplings missed 83 measured ones of various elements, three of them Sb's, by 10% in the median."}, "notes": ["The parameters are for atoms at rest. Velocities are for the γ ray of 37.13 keV. The coupling is eQVzz, for the ground level's tabulated quadrupole moment Q of −543 mb (Stone, IAEA, INDC(NDS)-0833, 2021).", "The isomer shift is against InSb, from the density at the nucleus by a straight line that is fitted to the measured shifts of 16 sites. In our tests that line put InSb itself at +0.47 mm/s, and not at zero. How well it ranks similar crystals hasn't been tested.", "Spin–orbit coupling is left out, which can move the gradients at and beside Pb and Sb. In our tests it moved some heavy elements' by next to nothing, and Bi's in Bi₂Se₃ by over half.", "The remaining notes are on the crystal's structure and ground state.", "The gap in r²SCAN is typically 20 to 30% too narrow, by our tests.", "With spin–orbit coupling a gap in r²SCAN is usually too narrow, so it needn't be nearer the real one than the gap without."], "values": {"sites": {"Sb": {"isomer_shift_mm_per_s": 8.3, "quadrupole_coupling_mm_per_s": 1.47, "Vzz_1e21_V_per_m2": -3.35, "asymmetry": 0, "Vzz_axis": "along c"}}}, "structure": {"cell": {"a": 8.362, "c": 5.095}, "sites": [["Pb", "3e", 0.4248, 0, 0], ["Ga", "3f", 0.7469, 0, 0.5], ["Sb", "1a", 0, 0, 0], ["Si", "2d", "1/3", "2/3", 0.4724], ["O", "2d", "1/3", "2/3", 0.7867], ["O", "6g", 0.0938, 0.2198, 0.7706], ["O", "6g", 0.173, 0.7013, 0.3426]], "relaxed_in": "r²SCAN", "starting_structure": "a calculated one from the Materials Cloud three-dimensional crystals database, as copied in the data set Massive Atomic Diversity"}, "ground_state": {"method": "r²SCAN", "program": "dft", "energy_above_hull_meV_per_atom": 0, "magnetic_order": "none"}, "notes_on_the_results": {"notes": ["By Löwdin's projections, Sb's valence shell holds 0.96 s and 1.75 p electrons, of which the p orbital along the axis of Vzz holds 0.59 electrons, and the two across it 0.58 each on average. These counts move charge from anions to cations, so they compare only between sites with like neighbours, and to about 0.03 electron. In our tests an imbalance of under 0.2 electron followed the gradient poorly. In a few test crystals an s electron was worth about −19 mm/s of shift, and a p electron +1."]}, "run_times": {"this_property": ["r²SCAN single point with electric field gradients (23 atoms, 180 k-points): 26 s on 4 vCPUs (AMD EPYC).", "r²SCAN single point (23 atoms, 180 k-points): 51 s on 4 vCPUs (AMD EPYC).", "Together these used 5.1 vCPU-minutes."]}}